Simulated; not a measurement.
{"formula": "Y3Mg2Zr2", "space_group": "Cmmm", "property": "relaxed structure and formation energy", "method": {"name": "r²SCAN", "program": "dft", "known_error": "On alloys and other crystals with few anions or none in our tests, it missed measured formation enthalpies by 0.05 eV per atom and volumes by 1.5% on average. Its competing phases and elements may have used any of our builds. Put on one zero, their energies agreed within 0.13 meV per atom in nine of ten, but about one magnetic run in fifty ended in another state."}, "notes": ["A learned potential took the relaxation's first steps, and DFT finished it. No distortion of lower symmetry was looked for, except any that an order of spins or orbitals brings, so the crystal may be unstable against one.", "The hull is built from a list of measured and predicted phases of these elements, in the same method. Most of those were relaxed by a learned potential and then loosely by DFT, which in a few left the potential's cell as it was.", "In our tests the cohesive energies of 22 transition metals missed by 0.4 eV per atom on average, and a compound carries its elements' errors in proportion.", "The states at the Fermi level are averaged over about 0.1 eV.", "A label such as Y1 counts that element's sites, in the structure's order.", "The formation energy is relative to hcp Y (ferromagnetic in r²SCAN, unlike the real metal; the moments lower that metal by about 40 meV per Y atom), hcp Mg and ω-Zr (lower in r²SCAN than its usual form).", "Our list of phases has no other structure of this formula, so none was compared."], "structure": {"cell": {"a": 5.026, "b": 22.868, "c": 3.355}, "sites": [["Y", "2a", 0, 0, 0], ["Y", "4i", 0, 0.1514, 0], ["Mg", "4j", 0, 0.4256, 0.5], ["Zr", "4j", 0, 0.2754, 0.5]], "relaxed_in": "r²SCAN", "before_relaxation": {"source": "a calculated one from the Alexandria database", "space_group": "Cmmm", "cell": {"a": 5.041, "b": 22.754, "c": 3.353}, "sites": [["Y", "2a", 0, 0, 0], ["Y", "4i", 0, 0.152, 0], ["Mg", "4j", 0, 0.4255, 0.5], ["Zr", "4j", 0, 0.2767, 0.5]]}}, "values": {"formation_energy_eV_per_atom": 0.029, "energy_above_hull_meV_per_atom": 93, "cohesive_energy_eV_per_atom": 3.85, "band_gap_eV": 0.0, "states_at_fermi_level_per_eV_per_atom": 0.72, "unenhanced_sommerfeld_coefficient_mJ_per_K2_per_mol_of_atoms": 1.7, "density_g_per_cm3": 4.29, "volume_Å3_per_atom": 27.54, "magnetic_order": "none", "kind_of_order_is_decided_in_this_method": false, "dimensions_of_bonding": 3, "is_polar": false, "nearest_neighbours_Å": {"Zr–Zr": 2.77, "Y–Zr": 3.29, "Mg–Mg": 3.35, "Y–Y": 3.35}, "neighbours": {"Y1": "4 Y (2 at 3.35 and 2 at 3.46 Å) and 8 Mg at 3.47 Å [cuboctahedron]", "Y2": "6 Zr (2 at 3.29 and 4 at 3.45 Å), 3 Y (2 at 3.35 and 1 at 3.46 Å) and 4 Mg at 3.50 Å", "Mg": "3 Mg (2 at 3.35 and 1 at 3.40 Å), 1 Zr at 3.44 Å and 8 Y (4 at 3.47 and 4 at 3.50 Å) [cuboctahedron]", "Zr": "4 Zr (2 at 2.77 and 2 at 3.35 Å, the nearest two 130° apart), 6 Y (2 at 3.29 and 4 at 3.45 Å) and 1 Mg at 3.44 Å"}, "lowest_mixture_of_other_formulas": [{"formula": "YMg", "space_group": "Pm-3m", "share_of_atoms": 0.571, "formation_energy_eV_per_atom": -0.112, "structure_is_from": "the Materials Project"}, {"formula": "Zr", "share_of_atoms": 0.286}, {"formula": "Y", "share_of_atoms": 0.143}], "energy_above_that_mixture_meV_per_atom": 93}, "notes_on_the_results": {"notes": ["No state is clearly lower than this one, of those found from eight collinear starts. With the full k-points, and relaxed only where that promised a gain, this state lies 0.1 meV per Zr above parallel spins. That is so slight that the simpler state is shown by convention."]}, "run_times": {"relaxation_and_ground_state": ["The learned potential PET-MAD, first guess at the structure, which DFT may not use (7 atoms): 15 s on 4 vCPUs (AMD EPYC).", "r²SCAN single point, 8 runs (7 atoms): from 10 s (240 k-points, light settings) to 61 s (224 k-points, spin-polarised, light settings) on 4 vCPUs, summing to 3.4 min.", "r²SCAN single point, 5 runs (spin-polarised): from 14 s (14 atoms, 120 k-points, light settings) to 28 s (7 atoms, 512 k-points) on 16 vCPUs (AMD EPYC), summing to 97 s.", "r²SCAN relaxation (7 atoms, 192 k-points, 6 steps): 12 s on 16 vCPUs (AMD EPYC).", "r²SCAN single point with band energies (7 atoms, 224 k-points, bands at 206 k-points): 7 s on 16 vCPUs (AMD EPYC).", "Together these used 46 vCPU-minutes."]}}